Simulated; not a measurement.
{"formula": "Mg2TeSe", "space_group": "I-42d", "property": "point defect", "of": {"defect": "Mn on Mg's site"}, "method": {"name": "r²SCAN+rVV10 supercell at one k-point, searched from several starting structures in PBEsol, corrected for its size, and set against HSE06's band edges", "program": "VASP 6.6.1, with our DFT code for the band edges and the permittivity, and pydefect 0.10.1 for the correction", "known_error": "Twenty-nine levels of Ti to Cu, nearly all in tetrahedral semiconductors, were 0.2 eV from measured ones on average, but both in gaps of over 3.5 eV were 0.8 too high; formation energies were 0.5 eV off for Schottky and Frenkel pairs, nearly all in halides, and a like calculation of neutral oxygen vacancies was 0.8 eV off."}, "notes": ["Charges from +3 to −3 were calculated, in a supercell of 48 atoms whose images lie 11.6 Å apart. There, at one mean-value k-point, away from Γ, VASP relaxed 38 defect structures with PBEsol, and then, with r²SCAN+rVV10, the best at each charge that the defect held. A relaxation stops, often at its first step in the second functional, once it is predicted to gain under 4 meV more in the first or 8 meV in the second, and that gain is counted. One that runs out of steps may have up to 50 meV left. The size correction (after Kumagai and Oba) uses a static permittivity of 7.0 to 7.1 by axis.", "The remaining notes are on the crystal's structure and ground state.", "The gap in r²SCAN+rVV10 is typically 20 to 30% too narrow, by our tests.", "With spin–orbit coupling a gap in r²SCAN+rVV10 is usually too narrow, so it needn't be nearer the real one than the gap without."], "caution": "Some of these results are doubtful; see the notes after them.", "structure": {"cell": {"a": 6.189, "c": 12.314}, "sites": [["Mg", "8d", 0.2773, 0.25, 0.125], ["Te", "4a", 0, 0, 0], ["Se", "4b", 0, 0, 0.5]], "relaxed_in": "r²SCAN+rVV10", "starting_structure": "a calculated one from the Alexandria database"}, "values": {"host_band_gap_eV": 3.27, "stable_charges": [1, 0], "further_charges_may_be_stable": true, "transition_levels": [{"charges": "+1/0", "above_valence_band_eV": 0.23, "below_conduction_band_eV": 3.04}], "formation_energy_with_fermi_level_at_valence_band_top_eV": {"+2": 0.51, "+1": -0.05, "0": 0.17, "-1": 4.03}, "formation_energy_with_fermi_level_in_mid_gap_eV": 0.17, "growth_for_these_energies": {"favours_the_defect": "most", "chemical_potentials_from_elements_at_0_K_eV": {"Mn": 0.0, "Mg": -0.92}, "in_equilibrium_with": ["the phases into which the crystal would decompose, in its place", "solid MgTe from the Materials Project", "solid MnTe from our own calculations"]}, "unpaired_electrons": {"+1": 4, "0": 5}, "capture_of_a_carrier": {"charge_before": 1, "captures": "electron", "zero_phonon_line_eV": 3.04, "relaxation_energy_eV": 0.31, "mean_phonon_energy_meV": 27, "huang_rhys_factor": null, "classical_barrier_to_nonradiative_capture_eV": null, "emission_peak_if_radiative_eV": 2.73, "emission_width_at_300_K_eV": 0.31}}, "ground_state": {"method": "r²SCAN+rVV10", "program": "our DFT code", "energy_above_hull_meV_per_atom": 22, "magnetic_order": "none"}, "notes_on_the_results": {"notes": ["Aligned by the mean electrostatic potential, HSE06's valence-band top lies 0.29 eV below r²SCAN+rVV10's, and its conduction-band bottom 0.01 eV below r²SCAN+rVV10's, whose gap is 2.98 eV with the supercell's settings. These values leave out spin–orbit coupling, which narrows the ground state's gap by 0.17 eV. Unless it is said below, a deep level stays put while those edges move, so its depth changes by that edge's shift.", "At a charge of +1, with four unpaired electrons and 91% of the atoms' spin on one Mn, it has 2 Se at 2.51 Å and 2 Te at 2.71 Å, where Mg had 2 Se at 2.58 Å and 2 Te at 2.78 Å. At a charge of 0, with five unpaired electrons and 98% of the atoms' spin on one Mn, it has 2 Se at 2.56 Å and 2 Te at 2.76 Å, where Mg had 2 Se at 2.58 Å and 2 Te at 2.78 Å.", "These energies put the crystal 22 meV per atom above its competing phases of other formulas, which is within the functional's error, so it is taken as level with them, which narrows the chemical potentials' range or fixes them.", "At a charge of +1 the defect can capture an electron from the conduction-band bottom, which frees 3.04 eV. The atoms then move, by 2.9 amu^½ Å in mass-weighted distance, and give 0.31 eV to phonons, so the emission peaks at 2.73 eV. Of that relaxation, 0.11 eV is the correction for the cell's size, mostly for the ions' polarisation beyond it. The motion and its forces are only those within the cell. By the forces that set off that motion, the phonons' mean energy is 27 meV. That makes the band 0.22 eV wide at half its height in the cold, and 0.31 eV at 300 K. The classical barrier to capture and the Huang–Rhys factor are too sensitive to the small forces that were left on the initial structure to be given. Any error in HSE06's gap passes into these energies. Stiff modes rule the phonons' mean energy, so a Huang–Rhys factor made from it would be a lower bound. This isn't the light of a transition within Mn's own d or f shells, which wasn't calculated. In our tests in GaN, this method's emission peaks were 0.15 to 0.9 eV too low.", "Where Mn has a partly filled d or f shell, its levels are less sure, since r²SCAN misplaces such a shell. At a charge of +3 a state with four unpaired electrons lay lowest in PBEsol, but had some of its charge in a band. So the one that was kept, with two unpaired electrons, may be an excited state, and that charge more stable than it seems.", "With the Fermi level at the valence-band top, the formation energy is 1.44 eV at a charge of +3, 8.48 eV at −2 and 12.66 eV at −3. By these runs those charges are never stable, and in a larger cell the defect may not keep them.", "Elemental Mn is taken as antiferromagnetic, body-centred cubic δ-Mn. That came out below α-Mn, the real form at room temperature, in the collinear magnetic orders that we calculated. With the Fermi level less than 0.05 eV above the valence-band top its energy is below zero, so it would form until it had pushed the Fermi level back.", "At a charge of +2, where it isn't stable, the last carriers may be the band's own, which only so small a cell holds near the defect. The level (+1/0) lies inside r²SCAN's own valence band, and would leave the gap if it moved with that edge to HSE06's. Only the nearest neighbours are listed, so longer bonds may be left out. HSE06 often makes so wide a gap too narrow, by a few tenths of an eV or, in the widest, by over 2 eV, so levels may lie further from one edge or both than is given, and one just inside the true gap may be missed. The edges' error also passes into the formation energies of charged states, and of those with a shallow or localised carrier.", "The remaining notes are on the crystal's structure and ground state.", "An estimate puts this formula's other structure higher. It rests on a stored DFT result in our DFT code's r²SCAN, shifted by a fit to the scale of our DFT code's r²SCAN+rVV10. Only the shift depends on a structure that a learned potential relaxed."]}, "run_times": {"this_property": ["Our DFT code, r²SCAN single point, 2 runs (8 atoms): 7 s (36 k-points) and 9 s (144 k-points) on 4 vCPUs (AMD EPYC).", "Our DFT code, r²SCAN single point with band energies, 3 runs (8 atoms): from 10 s (36 k-points, bands at 9 k-points) to 12 s (36 k-points, bands at 49 k-points) on 4 vCPUs (AMD EPYC), summing to 33 s.", "Our DFT code, HSE06 single point with band energies (8 atoms, 3×3×3 k-mesh, bands at 2 k-points): 22 s on 16 vCPUs (AMD EPYC).", "Our DFT code, r²SCAN DFPT Γ-point phonons, permittivity and Born charges with their ground state (8 atoms, 36 k-points, further k-points of its own for the field's response): 87 s on 4 vCPUs (AMD EPYC).", "pydefect, finite-size charge corrections, 42 runs: 2 to 3 s each on 4 vCPUs (AMD EPYC), summing to 1.7 min.", "Its runs, timed or not, include those on the perfect crystal, and any on an element, but not those behind its hull of competing phases."]}}